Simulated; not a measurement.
{"formula": "Sc2CuZn", "space_group": "P4/mmm", "property": "optical response and colour of a metal", "method": {"name": "r²SCAN", "program": "dft", "known_error": "In our tests on 21 metals, its reflectance near 633 nm missed the measured one by 4 percentage points in the median, but by 19 to 28 in copper, TiN and AuAl₂, and in an earlier test by 38 in VN."}, "notes": ["The spectrum is that of independent particles, without local fields or spin–orbit coupling. The free electrons' damping isn't calculated, but taken as 0.1 eV. The transitions between bands are smeared by 0.1 eV, and their lifetimes, which would smooth peaks and dips, are left out.", "A reflectance is a flat surface's at normal incidence, and the colour is that of its mirror reflection in daylight. They and ε are means over polarisations. The film is free-standing and has that mean ε, and the sunlight is AM1.5G. The sphere is far smaller than the wavelength, and a value for a range is a mean over photon energy.", "r²SCAN puts the filled d bands of Cu too high, so any transitions from them begin too low, in a true metal by some tenths of an eV.", "The lowest plasmon is taken as the first energy at which ε₁ rises through zero with an ε₂ under 2, or under 5 if that zero is sharp. The strongest peak of energy loss can lie far higher. Over 8 eV ε₁ often grazes zero, so the plasmon can be many eV wide, and another zero could have counted. Its energy hasn't been tested against measurement."], "structure": {"cell": {"a": 3.281, "c": 6.579}, "sites": [["Sc", "2g", 0, 0, 0.2409], ["Cu", "1c", 0.5, 0.5, 0], ["Zn", "1d", 0.5, 0.5, 0.5]], "relaxed_in": "r²SCAN", "starting_structure": "a calculated one from the Alexandria database"}, "values": {"unscreened_plasma_energy_of_free_electrons_eV": 4.67, "least_unscreened_plasma_energy_over_polarisations_eV": 4.22, "polarisation_of_plasmon_and_onset": "across c", "lowest_plasmon_eV": 13.16, "interband_onset_eV": null, "reflectance_percent": {"450 nm": 42, "550 nm": 41, "633 nm": 44, "650 nm": 45}, "permittivity_at_633_nm": {"ε1": -0.2, "ε2": 11}, "interband_ε2": {"0.5 eV": 57, "0.75 eV": 21, "1 eV": 9.7, "1.25 eV": 13, "1.5 eV": 11, "2 eV": 11, "3 eV": 9.7, "5 eV": 9.5}, "plasmonic_quality_−ε1/ε2_at_633_nm": 0.02, "colour_CIELAB": {"L*": 70, "a*": 4, "b*": 0, "C*": 4}, "sunlight_absorbed_by_an_opaque_piece_percent": 46, "daylight_through_a_10_nm_film_percent": 39, "width_of_hyperbolic_range_eV": 0.0, "absorption_of_a_small_sphere_in_water_um2_per_um3": {"400 to 700 nm": 21, "700 to 1350 nm": 10}, "mean_interband_ε2_from_800_to_2500_nm": 19}, "ground_state": {"method": "r²SCAN", "program": "dft", "energy_above_hull_meV_per_atom": 3, "magnetic_order": "none"}, "notes_on_the_results": {"notes": ["The free electrons' plasma energy is 4.67 eV (4.9 across c and 4.2 along c). The plasmon is given for light polarised across c, where the crystal conducts best. That polarisation's ε₁ first rises through zero at 1.97 eV, but with an ε₂ of 11 that is too damped to count as a plasmon. The lowest zero that is sharp, or has little loss, is the plasmon at 13.16 eV.", "For light polarised across c, the ε₂ of the transitions between bands is already over 1 at 0.3 eV, the lowest energy that is looked at, so no onset is given. A clear window, in which it stays under 1 just above the plasmon, is looked for only where the plasmon lies under 5 eV.", "The absorption of a small sphere of it in water has no strong, clear peak between 0.5 and 5 eV, but rises to 48 μm² per μm³ by 5 eV. The sphere's plasmon needs ε₁ near −3.5 and a small ε₂.", "From 1.98 eV to 2.04 eV, ε₁ is negative for one polarisation and positive for another. But to count as hyperbolic it has to be larger in size than ε₂ in both, and no such range is 0.05 eV wide. Within that stretch it comes nearest at 2.02 eV, where ε is 0.14 + 11i across c and −0.17 + 11i along c."]}, "run_times": {"this_property": ["r²SCAN single point with independent-particle optics (4 atoms, 800 k-points, 400-point k-mesh for the optics, 60 bands, k·p interpolation between the k-points): 33 s on 4 vCPUs (AMD EPYC)."]}}